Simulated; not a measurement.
{"material": "amorphous Ca₀.₉Hf₀.₁O₁.₁ on 4H-SiC", "family": "amorphous insulators on GaN and silicon carbide", "design": {"channel": "4H-SiC", "host": "Ca", "guest": "Hf", "share": 0.1, "nitrogen": 0}, "what": "one periodic stack of amorphous Ca₀.₉Hf₀.₁O₁.₁ and 4H-SiC(0001), with two interfaces", "formula": "Ca44Hf5C120H24O66Si120", "method": "Quenched from the melt with the learned potential PET-MAD, and partly relaxed in r²SCAN with the channel's inner planes held. The barriers use this stack's line-up, HSE06 edges for the channel, and dielectric-dependent PBE0 edges for the vibrating glass. The channel is two mirrored halves, whose backs are capped with hydrogen and face each other across a gap.", "check_against_measurements": {"summary": "Barriers for holes were compared with 18 photoemission values from three groups, mostly of simple oxides on GaN. A change of insulator within one group's values was 0.63 eV off, against 1.03 eV for predicting no change, but among the metal oxides alone it was hardly better than predicting no change. Barriers for electrons failed the same check (1.6 eV off, no better than no change), and oxynitrides, the interface's own dipole and the other properties are unchecked.", "properties": {"barrier for holes": {"bar": "missed, with an error in a change of 0.63 eV, where 0.5 was allowed and predicting no change gives 1.03", "least_change_taken_as_resolved": "0.65 eV"}}, "failed": {"barrier for electrons": "an error in a change of 1.63 eV, against a bar of 0.50 and 1.60 for predicting no change"}}, "known_limit": "Against 12 measured cases on GaN and SiC, ten of this method's conduction edges were within about 0.8 eV, as often high as low. MgO's was about 3 eV too low, and that of an oxide of Al and Ti 1.5 eV too high. So a change in the barrier for electrons between insulators was no better than predicting none.", "caveats": ["By our own rule, a cell is partly crystallised if its cations' strongest Bragg peak is over half a perfect crystal's. Glassy ones have 0.15 to 0.4 of it, and some lie between.", "The hybrid's gaps of these glasses can miss those of real films by about 2 eV either way. Silica's is 9.9 eV against a measured 8.9 (Afanas'ev and Stesmans, 2000), and MgO's barriers on GaN are 2.3 eV for holes and 0.1 for electrons, against a measured 1.2 and 2.8 (Supardan and colleagues, 2019)."], "quench_ps": 13.8, "partly_crystallised": false, "strongest_bragg_peak_of_the_cations": 0.202, "barriers_ev": {"electrons": -0.433, "holes": 2.21}, "r2scan_gap_at_one_k_point_ev": 1.756, "largest_force_left_ev_angstrom": 0.122, "structure_from_learned_potential": {"lattice_angstrom": [[9.228, 5.328, 0.0], [-9.228, 5.328, 0.0], [0.0, 0.0, 50.894]], "sites_fractional": [["Si", 0.0009, 0.5036, 0.5382], ["Si", 0.1701, 0.8396, 0.5379], ["Si", 0.0034, 0.0042, 0.5381], ["Si", 0.1698, 0.3376, 0.5389], ["Si", 0.335, 0.6704, 0.5393], ["Si", 0.3361, 0.1719, 0.5384], ["Si", 0.4985, 0.5008, 0.5369], ["Si", 0.6664, 0.83, 0.541], ["Si", 0.5052, 0.0045, 0.5398], ["Si", 0.6716, 0.3393, 0.5392], ["Si", 0.8378, 0.6718, 0.5361], ["Si", 0.8347, 0.1668, 0.5403], ["C", 0.1677, 0.6707, 0.5264], ["C", 0.3371, 0.0049, 0.5267], ["C", 0.1696, 0.1711, 0.5261], ["C", 0.3333, 0.5033, 0.5257], ["C", 0.5032, 0.836, 0.5272], ["C", 0.5026, 0.335, 0.5261], ["C", 0.6674, 0.6673, 0.5259], ["C", 0.8332, 0.9995, 0.5272], ["C", 0.6706, 0.171, 0.5269], ["C", 0.836, 0.503, 0.5254], ["C", 0.0045, 0.839, 0.5252], ["C", 0.0012, 0.3354, 0.5272], ["Si", 0.1669, 0.6674, 0.4891], ["Si", 0.3341, 0.0009, 0.4892], ["Si", 0.1672, 0.1676, 0.489], ["Si", 0.333, 0.5007, 0.4889], ["Si", 0.501, 0.8339, 0.4898], ["Si", 0.5004, 0.3331, 0.489], ["Si", 0.6664, 0.6672, 0.4889], ["Si", 0.8325, 0.9997, 0.4897], ["Si", 0.6674, 0.1672, 0.4896], ["Si", 0.8336, 0.4998, 0.4887], ["Si", 0.001, 0.8346, 0.4885], ["Si", 0.9999, 0.3334, 0.4895], ["C", 0.1667, 0.5, 0.4767], ["C", 0.3333, 0.8333, 0.4767], ["C", 0.1667, 1.0, 0.4767], ["C", 0.3333, 0.3333, 0.4767], ["C", 0.5, 0.6667, 0.4767], ["C", 0.5, 0.1667, 0.4767], ["C", 0.6667, 0.5, 0.4767], ["C", 0.8333, 0.8333, 0.4767], ["C", 0.6667, 1.0, 0.4767], ["C", 0.8333, 0.3333, 0.4767], ["C", 0.0, 0.6667, 0.4767], ["C", 0.0, 0.1667, 0.4767], ["Si", 0.1667, 0.5, 0.4395], ["Si", 0.3333, 0.8333, 0.4395], ["Si", 0.1667, 1.0, 0.4395], ["Si", 0.3333, 0.3333, 0.4395], ["Si", 0.5, 0.6667, 0.4395], ["Si", 0.5, 0.1667, 0.4395], ["Si", 0.6667, 0.5, 0.4395], ["Si", 0.8333, 0.8333, 0.4395], ["Si", 0.6667, 1.0, 0.4395], ["Si", 0.8333, 0.3333, 0.4395], ["Si", 0.0, 0.6667, 0.4395], ["Si", 0.0, 0.1667, 0.4395], ["C", 0.1667, 0.6667, 0.4271], ["C", 0.3333, 0.0, 0.4271], ["C", 0.1667, 0.1667, 0.4271], ["C", 0.3333, 0.5, 0.4271], ["C", 0.5, 0.8333, 0.4271], ["C", 0.5, 0.3333, 0.4271], ["C", 0.6667, 0.6667, 0.4271], ["C", 0.8333, 0.0, 0.4271], ["C", 0.6667, 0.1667, 0.4271], ["C", 0.8333, 0.5, 0.4271], ["C", 0.0, 0.8333, 0.4271], ["C", 0.0, 0.3333, 0.4271], ["Si", 0.1667, 0.6667, 0.39], ["Si", 0.3333, 0.0, 0.39], ["Si", 0.1667, 0.1667, 0.39], ["Si", 0.3333, 0.5, 0.39], ["Si", 0.5, 0.8333, 0.39], ["Si", 0.5, 0.3333, 0.39], ["Si", 0.6667, 0.6667, 0.39], ["Si", 0.8333, 0.0, 0.39], ["Si", 0.6667, 0.1667, 0.39], ["Si", 0.8333, 0.5, 0.39], ["Si", 0.0, 0.8333, 0.39], ["Si", 0.0, 0.3333, 0.39], ["C", 1.0, 0.5, 0.3778], ["C", 0.1667, 0.8333, 0.3778], ["C", 0.0, 0.0, 0.3778], ["C", 0.1667, 0.3333, 0.3778], ["C", 0.3333, 0.6667, 0.3778], ["C", 0.3333, 0.1667, 0.3778], ["C", 0.5, 0.5, 0.3778], ["C", 0.6667, 0.8333, 0.3778], ["C", 0.5, 1.0, 0.3778], ["C", 0.6667, 0.3333, 0.3778], ["C", 0.8333, 0.6667, 0.3778], ["C", 0.8333, 0.1667, 0.3778], ["Si", 1.0, 0.5, 0.3406], ["Si", 0.1667, 0.8333, 0.3406], ["Si", 0.0, 0.0, 0.3406], ["Si", 0.1667, 0.3333, 0.3406], ["Si", 0.3333, 0.6667, 0.3406], ["Si", 0.3333, 0.1667, 0.3406], ["Si", 0.5, 0.5, 0.3406], ["Si", 0.6667, 0.8333, 0.3406], ["Si", 0.5, 1.0, 0.3406], ["Si", 0.6667, 0.3333, 0.3406], ["Si", 0.8333, 0.6667, 0.3406], ["Si", 0.8333, 0.1667, 0.3406], ["C", 0.1667, 0.6667, 0.3282], ["C", 0.3333, 0.0, 0.3282], ["C", 0.1667, 0.1667, 0.3282], ["C", 0.3333, 0.5, 0.3282], ["C", 0.5, 0.8333, 0.3282], ["C", 0.5, 0.3333, 0.3282], ["C", 0.6667, 0.6667, 0.3282], ["C", 0.8333, 0.0, 0.3282], ["C", 0.6667, 0.1667, 0.3282], ["C", 0.8333, 0.5, 0.3282], ["C", 0.0, 0.8333, 0.3282], ["C", 0.0, 0.3333, 0.3282], ["H", 0.1667, 0.6667, 0.3072], ["H", 0.3333, 0.0, 0.3072], ["H", 0.1667, 0.1667, 0.3072], ["H", 0.3333, 0.5, 0.3072], ["H", 0.5, 0.8333, 0.3072], ["H", 0.5, 0.3333, 0.3072], ["H", 0.6667, 0.6667, 0.3072], ["H", 0.8333, 0.0, 0.3072], ["H", 0.6667, 0.1667, 0.3072], ["H", 0.8333, 0.5, 0.3072], ["H", 0.0, 0.8333, 0.3072], ["H", 0.0, 0.3333, 0.3072], ["Si", 0.0053, 0.5027, 0.9966], ["Si", 0.1658, 0.8304, 0.9986], ["Si", 0.9987, 0.9981, 0.9987], ["Si", 0.1708, 0.335, 0.9978], ["Si", 0.3378, 0.671, 0.9978], ["Si", 0.3329, 0.1656, 0.0077], ["Si", 0.5, 0.5036, 0.9994], ["Si", 0.6691, 0.8389, 0.9994], ["Si", 0.5038, 0.0011, 0.9987], ["Si", 0.6634, 0.335, 0.9989], ["Si", 0.8326, 0.6663, 0.0075], ["Si", 0.8336, 0.1713, 0.9976], ["C", 0.1687, 0.668, 0.0115], ["C", 0.3334, 0.998, 0.012], ["C", 0.1649, 0.165, 0.0121], ["C", 0.3343, 0.5023, 0.0118], ["C", 0.502, 0.8356, 0.0122], ["C", 0.4986, 0.3354, 0.0128], ["C", 0.6667, 0.669, 0.0127], ["C", 0.8364, 0.0045, 0.0117], ["C", 0.6671, 0.1701, 0.0117], ["C", 0.8344, 0.4993, 0.0115], ["C", 0.0009, 0.8337, 0.0124], ["C", 0.0026, 0.3351, 0.0107], ["Si", 0.1673, 0.6662, 0.0486], ["Si", 0.3337, 0.9984, 0.0499], ["Si", 0.1652, 0.167, 0.0499], ["Si", 0.3327, 0.5008, 0.0488], ["Si", 0.5004, 0.8339, 0.049], ["Si", 0.5, 0.334, 0.0502], ["Si", 0.6657, 0.6674, 0.0502], ["Si", 0.8337, 0.0016, 0.0488], ["Si", 0.6672, 0.1669, 0.0487], ["Si", 0.8343, 0.4987, 0.0496], ["Si", 0.0006, 0.8338, 0.05], ["Si", 0.0009, 0.3342, 0.0482], ["C", 0.1667, 0.5, 0.0617], ["C", 0.3333, 0.8333, 0.0617], ["C", 0.1667, 1.0, 0.0617], ["C", 0.3333, 0.3333, 0.0617], ["C", 0.5, 0.6667, 0.0617], ["C", 0.5, 0.1667, 0.0617], ["C", 0.6667, 0.5, 0.0617], ["C", 0.8333, 0.8333, 0.0617], ["C", 0.6667, 1.0, 0.0617], ["C", 0.8333, 0.3333, 0.0617], ["C", 0.0, 0.6667, 0.0617], ["C", 0.0, 0.1667, 0.0617], ["Si", 0.1667, 0.5, 0.0989], ["Si", 0.3333, 0.8333, 0.0989], ["Si", 0.1667, 1.0, 0.0989], ["Si", 0.3333, 0.3333, 0.0989], ["Si", 0.5, 0.6667, 0.0989], ["Si", 0.5, 0.1667, 0.0989], ["Si", 0.6667, 0.5, 0.0989], ["Si", 0.8333, 0.8333, 0.0989], ["Si", 0.6667, 1.0, 0.0989], ["Si", 0.8333, 0.3333, 0.0989], ["Si", 0.0, 0.6667, 0.0989], ["Si", 0.0, 0.1667, 0.0989], ["C", 0.1667, 0.6667, 0.1113], ["C", 0.3333, 0.0, 0.1113], ["C", 0.1667, 0.1667, 0.1113], ["C", 0.3333, 0.5, 0.1113], ["C", 0.5, 0.8333, 0.1113], ["C", 0.5, 0.3333, 0.1113], ["C", 0.6667, 0.6667, 0.1113], ["C", 0.8333, 0.0, 0.1113], ["C", 0.6667, 0.1667, 0.1113], ["C", 0.8333, 0.5, 0.1113], ["C", 0.0, 0.8333, 0.1113], ["C", 0.0, 0.3333, 0.1113], ["Si", 0.1667, 0.6667, 0.1484], ["Si", 0.3333, 0.0, 0.1484], ["Si", 0.1667, 0.1667, 0.1484], ["Si", 0.3333, 0.5, 0.1484], ["Si", 0.5, 0.8333, 0.1484], ["Si", 0.5, 0.3333, 0.1484], ["Si", 0.6667, 0.6667, 0.1484], ["Si", 0.8333, 0.0, 0.1484], ["Si", 0.6667, 0.1667, 0.1484], ["Si", 0.8333, 0.5, 0.1484], ["Si", 0.0, 0.8333, 0.1484], ["Si", 0.0, 0.3333, 0.1484], ["C", 1.0, 0.5, 0.1607], ["C", 0.1667, 0.8333, 0.1607], ["C", 0.0, 0.0, 0.1607], ["C", 0.1667, 0.3333, 0.1607], ["C", 0.3333, 0.6667, 0.1607], ["C", 0.3333, 0.1667, 0.1607], ["C", 0.5, 0.5, 0.1607], ["C", 0.6667, 0.8333, 0.1607], ["C", 0.5, 1.0, 0.1607], ["C", 0.6667, 0.3333, 0.1607], ["C", 0.8333, 0.6667, 0.1607], ["C", 0.8333, 0.1667, 0.1607], ["Si", 1.0, 0.5, 0.1979], ["Si", 0.1667, 0.8333, 0.1979], ["Si", 0.0, 0.0, 0.1979], ["Si", 0.1667, 0.3333, 0.1979], ["Si", 0.3333, 0.6667, 0.1979], ["Si", 0.3333, 0.1667, 0.1979], ["Si", 0.5, 0.5, 0.1979], ["Si", 0.6667, 0.8333, 0.1979], ["Si", 0.5, 1.0, 0.1979], ["Si", 0.6667, 0.3333, 0.1979], ["Si", 0.8333, 0.6667, 0.1979], ["Si", 0.8333, 0.1667, 0.1979], ["C", 0.1667, 0.6667, 0.2103], ["C", 0.3333, 0.0, 0.2103], ["C", 0.1667, 0.1667, 0.2103], ["C", 0.3333, 0.5, 0.2103], ["C", 0.5, 0.8333, 0.2103], ["C", 0.5, 0.3333, 0.2103], ["C", 0.6667, 0.6667, 0.2103], ["C", 0.8333, 0.0, 0.2103], ["C", 0.6667, 0.1667, 0.2103], ["C", 0.8333, 0.5, 0.2103], ["C", 0.0, 0.8333, 0.2103], ["C", 0.0, 0.3333, 0.2103], ["H", 0.1667, 0.6667, 0.2313], ["H", 0.3333, 0.0, 0.2313], ["H", 0.1667, 0.1667, 0.2313], ["H", 0.3333, 0.5, 0.2313], ["H", 0.5, 0.8333, 0.2313], ["H", 0.5, 0.3333, 0.2313], ["H", 0.6667, 0.6667, 0.2313], ["H", 0.8333, 0.0, 0.2313], ["H", 0.6667, 0.1667, 0.2313], ["H", 0.8333, 0.5, 0.2313], ["H", 0.0, 0.8333, 0.2313], ["H", 0.0, 0.3333, 0.2313], ["Ca", 0.3239, 0.8732, 0.9368], ["Ca", 0.8433, 0.6676, 0.7611], ["O", 0.6809, 0.3551, 0.5712], ["O", 0.3251, 0.0115, 0.6173], ["Ca", 0.6367, 0.189, 0.9425], ["O", 0.4852, 0.4881, 0.5689], ["O", 0.6915, 0.2692, 0.753], ["O", 0.5358, 0.5856, 0.6774], ["Ca", 0.3806, 0.3122, 0.9438], ["Ca", 0.3694, 0.8411, 0.5998], ["Ca", 0.41, 0.7726, 0.7035], ["O", 0.4143, 0.4722, 0.7863], ["Ca", 0.9331, 0.7538, 0.8175], ["Ca", 0.7357, 0.7419, 0.7063], ["Ca", 0.5405, 0.7247, 0.6453], ["O", 0.0012, 0.9854, 0.9673], ["O", 0.8451, 0.5427, 0.6195], ["O", 0.644, 0.5347, 0.7347], ["Ca", 0.8353, 0.3181, 0.6005], ["O", 0.1424, 0.9232, 0.6742], ["O", 0.18, 0.1836, 0.6193], ["O", 0.6741, 0.8369, 0.9681], ["O", 0.197, 0.6044, 0.8449], ["O", 0.9656, 0.8467, 0.7327], ["Ca", 0.4065, 0.0478, 0.6581], ["Hf", 0.5372, 0.678, 0.7975], ["O", 0.1156, 0.11, 0.7912], ["O", 0.9474, 0.9453, 0.839], ["Ca", 0.9739, 0.5031, 0.8296], ["O", 0.4973, 0.0003, 0.9673], ["Ca", 0.1608, 0.746, 0.8763], ["O", 0.2784, 0.859, 0.7278], ["Ca", 0.1673, 0.9782, 0.762], ["Hf", 0.1694, 0.0175, 0.597], ["O", 0.2511, 0.3041, 0.8545], ["O", 0.4821, 0.259, 0.6869], ["O", 0.5055, 0.0122, 0.5715], ["O", 0.5136, 0.5094, 0.9683], ["O", 0.939, 0.6563, 0.8546], ["Ca", 0.0228, 0.7232, 0.6502], ["O", 0.0593, 0.4168, 0.7941], ["Ca", 0.4175, 0.4409, 0.713], ["Ca", 0.2554, 0.1079, 0.705], ["Ca", 0.3124, 0.821, 0.821], ["O", 0.2721, 0.5381, 0.7224], ["O", 0.9969, 0.5115, 0.5711], ["O", 0.5067, 0.3724, 0.6177], ["Ca", 0.6994, 0.0399, 0.6674], ["O", 0.1031, 0.8839, 0.9038], ["O", 0.3252, 0.6699, 0.5708], ["Ca", 0.527, 0.1875, 0.5994], ["Ca", 0.8344, 0.983, 0.5971], ["O", 0.854, 0.568, 0.6806], ["O", 0.8382, 0.1642, 0.5723], ["Ca", 0.188, 0.504, 0.9396], ["O", 0.3322, 0.1788, 0.5717], ["O", 0.6536, 0.8993, 0.7071], ["O", 0.9452, 0.2372, 0.7504], ["Hf", 0.8974, 0.3919, 0.7681], ["Ca", 0.2317, 0.692, 0.7597], ["Ca", 0.8437, 0.0029, 0.943], ["Ca", 0.0585, 0.7418, 0.7098], ["Ca", 0.5477, 0.6709, 0.9373], ["O", 0.1593, 0.8357, 0.9673], ["O", 0.2846, 0.9668, 0.8513], ["O", 0.7867, 0.8081, 0.9175], ["O", 0.358, 0.5202, 0.6203], ["O", 0.8545, 0.6801, 0.5679], ["O", 0.7555, 0.7766, 0.7907], ["Ca", 0.1873, 0.0981, 0.8329], ["Ca", 0.8906, 0.0155, 0.8032], ["O", 0.0152, 0.3582, 0.6325], ["O", 0.0021, 0.8533, 0.6157], ["O", 0.6471, 0.3465, 0.9681], ["O", 0.1819, 0.3436, 0.5711], ["O", 0.14, 0.2229, 0.6857], ["Ca", 0.6037, 0.436, 0.658], ["Ca", 0.2072, 0.3702, 0.6518], ["O", 0.0171, 0.0089, 0.5702], ["O", 0.8163, 0.2478, 0.6954], ["O", 0.4861, 0.6525, 0.8338], ["O", 0.6681, 0.8131, 0.5729], ["Ca", 0.7183, 0.3871, 0.7128], ["O", 0.0073, 0.5069, 0.9654], ["Ca", 0.024, 0.0286, 0.6551], ["O", 0.6627, 0.2008, 0.6366], ["Ca", 0.2906, 0.0958, 0.8882], ["O", 0.4265, 0.1344, 0.9224], ["O", 0.4361, 0.7799, 0.7859], ["O", 0.7818, 0.9222, 0.6423], ["Ca", 0.182, 0.3075, 0.7673], ["O", 0.4575, 0.8653, 0.6605], ["Ca", 0.3369, 0.541, 0.8783], ["Ca", 0.1638, 0.5046, 0.5989], ["Hf", 0.3435, 0.3609, 0.5968], ["Hf", 0.9975, 0.6757, 0.5938], ["Ca", 0.7261, 0.0944, 0.7322], ["O", 0.1864, 0.3243, 0.9665], ["O", 0.1503, 0.6875, 0.6177], ["O", 0.1355, 0.7997, 0.7907], ["O", 0.9753, 0.542, 0.7408], ["Ca", 0.8972, 0.8183, 0.8781], ["Ca", 0.5315, 0.356, 0.7664], ["Ca", 0.0495, 0.3414, 0.7119], ["O", 0.3471, 0.6785, 0.9661], ["Ca", 0.6734, 0.5683, 0.5943], ["O", 0.3698, 0.4665, 0.917], ["Ca", 0.9746, 0.7976, 0.9401], ["Ca", 0.2546, 0.4499, 0.8237], ["O", 0.8308, 0.4985, 0.7929], ["Ca", 0.8576, 0.3766, 0.6575], ["O", 0.3187, 0.2311, 0.7434], ["O", 0.1681, 0.849, 0.571], ["O", 0.2754, 0.6845, 0.9073], ["O", 0.8206, 0.1686, 0.9658]]}, "structure_after_r2scan": {"lattice_angstrom": [[9.228, 5.328, 0.0], [-9.228, 5.328, 0.0], [0.0, 0.0, 50.894]], "sites_fractional": [["Si", 0.9984, 0.5002, 0.5379], ["Si", 0.1672, 0.8355, 0.5376], ["Si", 0.0003, 0.0005, 0.5383], ["Si", 0.1677, 0.3342, 0.5387], ["Si", 0.3321, 0.6661, 0.5391], ["Si", 0.333, 0.1678, 0.5382], ["Si", 0.4961, 0.4979, 0.5372], ["Si", 0.6638, 0.8281, 0.5407], ["Si", 0.5027, 0.0012, 0.5395], ["Si", 0.6686, 0.336, 0.5391], ["Si", 0.8353, 0.6686, 0.5364], ["Si", 0.8325, 0.1645, 0.5402], ["C", 0.1656, 0.6675, 0.5263], ["C", 0.3346, 0.0016, 0.5267], ["C", 0.1669, 0.1675, 0.5262], ["C", 0.3318, 0.5004, 0.5257], ["C", 0.5002, 0.833, 0.5271], ["C", 0.4998, 0.3323, 0.5262], ["C", 0.6652, 0.6647, 0.5263], ["C", 0.8315, 0.9977, 0.5273], ["C", 0.6684, 0.1683, 0.5269], ["C", 0.8336, 0.5003, 0.5255], ["C", 0.0018, 0.8359, 0.5253], ["C", 0.9995, 0.3329, 0.5272], ["Si", 0.1665, 0.6668, 0.4891], ["Si", 0.3337, 0.0004, 0.4892], ["Si", 0.1667, 0.1669, 0.4891], ["Si", 0.3329, 0.5002, 0.4889], ["Si", 0.5004, 0.8333, 0.4897], ["Si", 0.4999, 0.3326, 0.489], ["Si", 0.666, 0.6665, 0.4891], ["Si", 0.8324, 0.9993, 0.4897], ["Si", 0.6672, 0.1668, 0.4896], ["Si", 0.8332, 0.4994, 0.4887], ["Si", 0.0005, 0.834, 0.4886], ["Si", 0.9997, 0.333, 0.4895], ["C", 0.1667, 0.5, 0.4767], ["C", 0.3333, 0.8333, 0.4767], ["C", 0.1667, 1.0, 0.4767], ["C", 0.3333, 0.3333, 0.4767], ["C", 0.5, 0.6667, 0.4767], ["C", 0.5, 0.1667, 0.4767], ["C", 0.6667, 0.5, 0.4767], ["C", 0.8333, 0.8333, 0.4767], ["C", 0.6667, 1.0, 0.4767], ["C", 0.8333, 0.3333, 0.4767], ["C", 0.0, 0.6667, 0.4767], ["C", 0.0, 0.1667, 0.4767], ["Si", 0.1667, 0.5, 0.4395], ["Si", 0.3333, 0.8333, 0.4395], ["Si", 0.1667, 1.0, 0.4395], ["Si", 0.3333, 0.3333, 0.4395], ["Si", 0.5, 0.6667, 0.4395], ["Si", 0.5, 0.1667, 0.4395], ["Si", 0.6667, 0.5, 0.4395], ["Si", 0.8333, 0.8333, 0.4395], ["Si", 0.6667, 1.0, 0.4395], ["Si", 0.8333, 0.3333, 0.4395], ["Si", 0.0, 0.6667, 0.4395], ["Si", 0.0, 0.1667, 0.4395], ["C", 0.1667, 0.6667, 0.4271], ["C", 0.3333, 0.0, 0.4271], ["C", 0.1667, 0.1667, 0.4271], ["C", 0.3333, 0.5, 0.4271], ["C", 0.5, 0.8333, 0.4271], ["C", 0.5, 0.3333, 0.4271], ["C", 0.6667, 0.6667, 0.4271], ["C", 0.8333, 0.0, 0.4271], ["C", 0.6667, 0.1667, 0.4271], ["C", 0.8333, 0.5, 0.4271], ["C", 0.0, 0.8333, 0.4271], ["C", 0.0, 0.3333, 0.4271], ["Si", 0.1667, 0.6667, 0.39], ["Si", 0.3333, 0.0, 0.39], ["Si", 0.1667, 0.1667, 0.39], ["Si", 0.3333, 0.5, 0.39], ["Si", 0.5, 0.8333, 0.39], ["Si", 0.5, 0.3333, 0.39], ["Si", 0.6667, 0.6667, 0.39], ["Si", 0.8333, 0.0, 0.39], ["Si", 0.6667, 0.1667, 0.39], ["Si", 0.8333, 0.5, 0.39], ["Si", 0.0, 0.8333, 0.39], ["Si", 0.0, 0.3333, 0.39], ["C", 1.0, 0.5, 0.3778], ["C", 0.1667, 0.8333, 0.3778], ["C", 0.0, 0.0, 0.3778], ["C", 0.1667, 0.3333, 0.3778], ["C", 0.3333, 0.6667, 0.3778], ["C", 0.3333, 0.1667, 0.3778], ["C", 0.5, 0.5, 0.3778], ["C", 0.6667, 0.8333, 0.3778], ["C", 0.5, 1.0, 0.3778], ["C", 0.6667, 0.3333, 0.3778], ["C", 0.8333, 0.6667, 0.3778], ["C", 0.8333, 0.1667, 0.3778], ["Si", 1.0, 0.5, 0.3406], ["Si", 0.1667, 0.8333, 0.3406], ["Si", 0.0, 0.0, 0.3406], ["Si", 0.1667, 0.3333, 0.3406], ["Si", 0.3333, 0.6667, 0.3406], ["Si", 0.3333, 0.1667, 0.3406], ["Si", 0.5, 0.5, 0.3406], ["Si", 0.6667, 0.8333, 0.3406], ["Si", 0.5, 1.0, 0.3406], ["Si", 0.6667, 0.3333, 0.3406], ["Si", 0.8333, 0.6667, 0.3406], ["Si", 0.8333, 0.1667, 0.3406], ["C", 0.1667, 0.6667, 0.3282], ["C", 0.3333, 0.0, 0.3282], ["C", 0.1667, 0.1667, 0.3282], ["C", 0.3333, 0.5, 0.3282], ["C", 0.5, 0.8333, 0.3282], ["C", 0.5, 0.3333, 0.3282], ["C", 0.6667, 0.6667, 0.3282], ["C", 0.8333, 0.0, 0.3282], ["C", 0.6667, 0.1667, 0.3282], ["C", 0.8333, 0.5, 0.3282], ["C", 0.0, 0.8333, 0.3282], ["C", 0.0, 0.3333, 0.3282], ["H", 0.1667, 0.6667, 0.3072], ["H", 0.3333, 0.0, 0.3072], ["H", 0.1667, 0.1667, 0.3072], ["H", 0.3333, 0.5, 0.3072], ["H", 0.5, 0.8333, 0.3072], ["H", 0.5, 0.3333, 0.3072], ["H", 0.6667, 0.6667, 0.3072], ["H", 0.8333, 0.0, 0.3072], ["H", 0.6667, 0.1667, 0.3072], ["H", 0.8333, 0.5, 0.3072], ["H", 0.0, 0.8333, 0.3072], ["H", 0.0, 0.3333, 0.3072], ["Si", 0.0039, 0.5021, 0.9968], ["Si", 0.1652, 0.8298, 0.999], ["Si", 0.9972, 0.9964, 0.9988], ["Si", 0.1694, 0.3331, 0.9978], ["Si", 0.3366, 0.6692, 0.9982], ["Si", 0.3324, 0.1644, 0.0075], ["Si", 0.4979, 0.4999, 0.9994], ["Si", 0.6675, 0.8369, 0.9998], ["Si", 0.5026, 0.9999, 0.999], ["Si", 0.6627, 0.3331, 0.999], ["Si", 0.831, 0.6643, 0.0075], ["Si", 0.8321, 0.1695, 0.9973], ["C", 0.168, 0.6668, 0.0115], ["C", 0.3327, 0.9972, 0.0122], ["C", 0.1641, 0.1636, 0.0119], ["C", 0.333, 0.5004, 0.0118], ["C", 0.5008, 0.8343, 0.0123], ["C", 0.4984, 0.3338, 0.0129], ["C", 0.6649, 0.6666, 0.0126], ["C", 0.8351, 0.0031, 0.0116], ["C", 0.6666, 0.1685, 0.0117], ["C", 0.8334, 0.4979, 0.0116], ["C", 0.9997, 0.8323, 0.0125], ["C", 0.0013, 0.3339, 0.0104], ["Si", 0.1671, 0.6659, 0.0485], ["Si", 0.3337, 0.9985, 0.0499], ["Si", 0.1652, 0.1666, 0.0498], ["Si", 0.3325, 0.5003, 0.0487], ["Si", 0.5003, 0.8338, 0.049], ["Si", 0.4997, 0.3335, 0.0502], ["Si", 0.6654, 0.667, 0.0501], ["Si", 0.8335, 0.0014, 0.0487], ["Si", 0.6671, 0.1666, 0.0487], ["Si", 0.8341, 0.4987, 0.0496], ["Si", 0.0, 0.8332, 0.0501], ["Si", 0.0008, 0.334, 0.048], ["C", 0.1667, 0.5, 0.0617], ["C", 0.3333, 0.8333, 0.0617], ["C", 0.1667, 1.0, 0.0617], ["C", 0.3333, 0.3333, 0.0617], ["C", 0.5, 0.6667, 0.0617], ["C", 0.5, 0.1667, 0.0617], ["C", 0.6667, 0.5, 0.0617], ["C", 0.8333, 0.8333, 0.0617], ["C", 0.6667, 1.0, 0.0617], ["C", 0.8333, 0.3333, 0.0617], ["C", 0.0, 0.6667, 0.0617], ["C", 0.0, 0.1667, 0.0617], ["Si", 0.1667, 0.5, 0.0989], ["Si", 0.3333, 0.8333, 0.0989], ["Si", 0.1667, 1.0, 0.0989], ["Si", 0.3333, 0.3333, 0.0989], ["Si", 0.5, 0.6667, 0.0989], ["Si", 0.5, 0.1667, 0.0989], ["Si", 0.6667, 0.5, 0.0989], ["Si", 0.8333, 0.8333, 0.0989], ["Si", 0.6667, 1.0, 0.0989], ["Si", 0.8333, 0.3333, 0.0989], ["Si", 0.0, 0.6667, 0.0989], ["Si", 0.0, 0.1667, 0.0989], ["C", 0.1667, 0.6667, 0.1113], ["C", 0.3333, 0.0, 0.1113], ["C", 0.1667, 0.1667, 0.1113], ["C", 0.3333, 0.5, 0.1113], ["C", 0.5, 0.8333, 0.1113], ["C", 0.5, 0.3333, 0.1113], ["C", 0.6667, 0.6667, 0.1113], ["C", 0.8333, 0.0, 0.1113], ["C", 0.6667, 0.1667, 0.1113], ["C", 0.8333, 0.5, 0.1113], ["C", 0.0, 0.8333, 0.1113], ["C", 0.0, 0.3333, 0.1113], ["Si", 0.1667, 0.6667, 0.1484], ["Si", 0.3333, 0.0, 0.1484], ["Si", 0.1667, 0.1667, 0.1484], ["Si", 0.3333, 0.5, 0.1484], ["Si", 0.5, 0.8333, 0.1484], ["Si", 0.5, 0.3333, 0.1484], ["Si", 0.6667, 0.6667, 0.1484], ["Si", 0.8333, 0.0, 0.1484], ["Si", 0.6667, 0.1667, 0.1484], ["Si", 0.8333, 0.5, 0.1484], ["Si", 0.0, 0.8333, 0.1484], ["Si", 0.0, 0.3333, 0.1484], ["C", 1.0, 0.5, 0.1607], ["C", 0.1667, 0.8333, 0.1607], ["C", 0.0, 0.0, 0.1607], ["C", 0.1667, 0.3333, 0.1607], ["C", 0.3333, 0.6667, 0.1607], ["C", 0.3333, 0.1667, 0.1607], ["C", 0.5, 0.5, 0.1607], ["C", 0.6667, 0.8333, 0.1607], ["C", 0.5, 1.0, 0.1607], ["C", 0.6667, 0.3333, 0.1607], ["C", 0.8333, 0.6667, 0.1607], ["C", 0.8333, 0.1667, 0.1607], ["Si", 1.0, 0.5, 0.1979], ["Si", 0.1667, 0.8333, 0.1979], ["Si", 0.0, 0.0, 0.1979], ["Si", 0.1667, 0.3333, 0.1979], ["Si", 0.3333, 0.6667, 0.1979], ["Si", 0.3333, 0.1667, 0.1979], ["Si", 0.5, 0.5, 0.1979], ["Si", 0.6667, 0.8333, 0.1979], ["Si", 0.5, 1.0, 0.1979], ["Si", 0.6667, 0.3333, 0.1979], ["Si", 0.8333, 0.6667, 0.1979], ["Si", 0.8333, 0.1667, 0.1979], ["C", 0.1667, 0.6667, 0.2103], ["C", 0.3333, 0.0, 0.2103], ["C", 0.1667, 0.1667, 0.2103], ["C", 0.3333, 0.5, 0.2103], ["C", 0.5, 0.8333, 0.2103], ["C", 0.5, 0.3333, 0.2103], ["C", 0.6667, 0.6667, 0.2103], ["C", 0.8333, 0.0, 0.2103], ["C", 0.6667, 0.1667, 0.2103], ["C", 0.8333, 0.5, 0.2103], ["C", 0.0, 0.8333, 0.2103], ["C", 0.0, 0.3333, 0.2103], ["H", 0.1667, 0.6667, 0.2313], ["H", 0.3333, 0.0, 0.2313], ["H", 0.1667, 0.1667, 0.2313], ["H", 0.3333, 0.5, 0.2313], ["H", 0.5, 0.8333, 0.2313], ["H", 0.5, 0.3333, 0.2313], ["H", 0.6667, 0.6667, 0.2313], ["H", 0.8333, 0.0, 0.2313], ["H", 0.6667, 0.1667, 0.2313], ["H", 0.8333, 0.5, 0.2313], ["H", 0.0, 0.8333, 0.2313], ["H", 0.0, 0.3333, 0.2313], ["Ca", 0.3209, 0.8722, 0.9375], ["Ca", 0.7959, 0.5919, 0.764], ["O", 0.6752, 0.3498, 0.5712], ["O", 0.3203, 0.0004, 0.6172], ["Ca", 0.6314, 0.1845, 0.9424], ["O", 0.4814, 0.4835, 0.5695], ["O", 0.6585, 0.2115, 0.7566], ["O", 0.5173, 0.5416, 0.679], ["Ca", 0.3722, 0.3053, 0.9422], ["Ca", 0.3669, 0.8309, 0.5984], ["Ca", 0.3767, 0.7353, 0.7053], ["O", 0.3643, 0.3886, 0.7917], ["Ca", 0.8766, 0.6619, 0.8206], ["Ca", 0.6945, 0.6864, 0.7107], ["Ca", 0.518, 0.6844, 0.6471], ["O", 0.9975, 0.9814, 0.9673], ["O", 0.8404, 0.5309, 0.6186], ["O", 0.5976, 0.4661, 0.737], ["Ca", 0.8284, 0.3158, 0.6], ["O", 0.0958, 0.8646, 0.6775], ["O", 0.1718, 0.1691, 0.6193], ["O", 0.6714, 0.8329, 0.9684], ["O", 0.1547, 0.5229, 0.8515], ["O", 0.9091, 0.7698, 0.7357], ["Ca", 0.4102, 0.026, 0.6568], ["Hf", 0.4849, 0.5971, 0.8005], ["O", 0.058, 0.0258, 0.7916], ["O", 0.902, 0.8636, 0.8399], ["Ca", 0.9299, 0.4185, 0.8368], ["O", 0.4947, 0.9992, 0.9675], ["Ca", 0.128, 0.6983, 0.8794], ["O", 0.234, 0.8116, 0.7302], ["Ca", 0.1155, 0.9065, 0.7621], ["Hf", 0.1637, 0.0068, 0.5969], ["O", 0.2206, 0.1852, 0.8548], ["O", 0.4617, 0.2125, 0.6886], ["O", 0.5018, 0.0062, 0.5712], ["O", 0.507, 0.4994, 0.9681], ["O", 0.9033, 0.5869, 0.8587], ["Ca", 0.0055, 0.6763, 0.6506], ["O", 0.9985, 0.3202, 0.8015], ["Ca", 0.3773, 0.3852, 0.712], ["Ca", 0.2315, 0.0535, 0.7055], ["Ca", 0.2617, 0.7311, 0.8229], ["O", 0.2407, 0.4996, 0.7207], ["O", 0.9933, 0.5054, 0.571], ["O", 0.5023, 0.363, 0.6178], ["Ca", 0.679, 0.9875, 0.6717], ["O", 0.0831, 0.8491, 0.9041], ["O", 0.319, 0.6585, 0.5707], ["Ca", 0.5193, 0.1774, 0.5987], ["Ca", 0.8269, 0.9781, 0.5969], ["O", 0.8298, 0.5085, 0.6821], ["O", 0.8349, 0.1618, 0.5724], ["Ca", 0.1837, 0.5004, 0.941], ["O", 0.3275, 0.1706, 0.5718], ["O", 0.6206, 0.8494, 0.7106], ["O", 0.9198, 0.1904, 0.7522], ["Hf", 0.8614, 0.3289, 0.773], ["Ca", 0.1924, 0.6392, 0.7601], ["Ca", 0.8377, 0.9949, 0.9433], ["Ca", 0.0135, 0.6819, 0.7112], ["Ca", 0.5376, 0.6654, 0.9391], ["O", 0.1582, 0.8358, 0.9677], ["O", 0.2571, 0.8878, 0.8515], ["O", 0.774, 0.7935, 0.9185], ["O", 0.3399, 0.4974, 0.6216], ["O", 0.8511, 0.6757, 0.5684], ["O", 0.7008, 0.6934, 0.7936], ["Ca", 0.1434, 0.991, 0.8304], ["Ca", 0.8397, 0.9347, 0.806], ["O", 0.0005, 0.342, 0.6328], ["O", 0.002, 0.8413, 0.6169], ["O", 0.647, 0.3428, 0.968], ["O", 0.1788, 0.3364, 0.571], ["O", 0.1274, 0.1872, 0.6862], ["Ca", 0.5894, 0.3975, 0.6588], ["Ca", 0.1836, 0.3324, 0.651], ["O", 0.0113, 0.001, 0.5706], ["O", 0.7898, 0.1932, 0.6981], ["O", 0.4411, 0.5872, 0.8371], ["O", 0.6638, 0.8135, 0.5726], ["Ca", 0.6832, 0.3289, 0.7148], ["O", 0.0052, 0.5094, 0.9654], ["Ca", 0.0043, 0.9815, 0.6547], ["O", 0.6399, 0.1761, 0.6378], ["Ca", 0.2773, 0.0582, 0.8853], ["O", 0.4186, 0.1234, 0.9212], ["O", 0.3848, 0.6965, 0.7876], ["O", 0.7622, 0.8881, 0.6431], ["Ca", 0.1324, 0.2326, 0.7723], ["O", 0.442, 0.8327, 0.6635], ["Ca", 0.3481, 0.5696, 0.881], ["Ca", 0.1564, 0.4921, 0.5988], ["Hf", 0.338, 0.3501, 0.5965], ["Hf", 0.9959, 0.6693, 0.5936], ["Ca", 0.7027, 0.0453, 0.7352], ["O", 0.1831, 0.3217, 0.9665], ["O", 0.1477, 0.6762, 0.6174], ["O", 0.0974, 0.74, 0.7933], ["O", 0.9419, 0.4861, 0.7464], ["Ca", 0.8704, 0.7704, 0.8808], ["Ca", 0.4765, 0.2831, 0.767], ["Ca", 0.0257, 0.2904, 0.7137], ["O", 0.3453, 0.6747, 0.9665], ["Ca", 0.6701, 0.5581, 0.5946], ["O", 0.3622, 0.4639, 0.9166], ["Ca", 0.9677, 0.7865, 0.9421], ["Ca", 0.2159, 0.3557, 0.8327], ["O", 0.8004, 0.4355, 0.7985], ["Ca", 0.836, 0.3234, 0.6602], ["O", 0.2694, 0.1696, 0.7444], ["O", 0.1643, 0.8415, 0.5709], ["O", 0.2814, 0.6879, 0.9086], ["O", 0.8183, 0.1646, 0.9654]]}, "definitions": "The barrier for holes is the channel's valence edge less the insulator's, and that for electrons is the insulator's conduction edge less the channel's. By our own rule, the glass's valence edge passes over one filled level for every 20 anions, which in oxides usually puts it 0.2 to 0.7 eV under the highest, and with nitrogen can put it further. Its conduction edge passes over up to as many empty levels that are spread over fewer than ten atoms.", "run_times": ["r²SCAN and HSE06 on the channel's crystal (8 atoms): 8 s on 16 vCPUs (Intel Xeon).", "melt, quench and vibrations of the glass with PET-MAD, 6 runs (109 atoms): 2,020 to 2,781 s each on 4 vCPUs (AMD EPYC).", "r²SCAN relaxation of the glass in the DFT code, 6 runs (109 atoms): 121 to 894 s each on 16 vCPUs (AMD EPYC).", "levels of the glass in the DFT code, once with HSE06 and twice with dielectric-dependent PBE0, 6 runs (109 atoms): 330 to 530 s each on 16 vCPUs (AMD EPYC).", "melt and quench of the insulator on the channel with PET-MAD, 10 runs (283 atoms): 723 to 1,580 s each on 16 vCPUs (AMD EPYC, Intel Xeon).", "r²SCAN relaxation of the stack in the DFT code, 10 runs (379 atoms): 249 to 815 s each on 16 vCPUs (AMD EPYC, Intel Xeon)."]}